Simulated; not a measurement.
{"formula": "Ir2PdAl8", "space_group": "Immm", "property": "relaxed structure and formation energy", "method": {"name": "r²SCAN", "program": "dft", "known_error": "On alloys and other crystals with few anions or none in our tests, it missed measured formation enthalpies by 0.05 eV per atom and volumes by 1.5% on average. Its competing phases and elements may have used any of our builds. Put on one zero, their energies agreed within 0.13 meV per atom in nine of ten, but about one magnetic run in fifty ended in another state."}, "notes": ["The values with spin–orbit coupling rest on a further run, with no atom moved. All the others leave it out.", "The hull is built from a list of measured and predicted phases of these elements, in the same method. Most of those were relaxed by a learned potential and then loosely by DFT, which in a few left the potential's cell as it was.", "In our tests the cohesive energies of 22 transition metals missed by 0.4 eV per atom on average, and a compound carries its elements' errors in proportion.", "The states at the Fermi level are averaged over about 0.1 eV.", "A label such as Al1 counts that element's sites, in the structure's order.", "The formation energy is relative to fcc Ir, fcc Pd (ferromagnetic in r²SCAN, unlike the real metal; the moments lower that metal by about 10 meV per Pd atom) and fcc Al.", "Our list of phases has no other structure of this formula, so none was compared."], "structure": {"cell": {"a": 4.016, "b": 7.141, "c": 11.57}, "sites": [["Ir", "4i", 0, 0, 0.3105], ["Pd", "2a", 0, 0, 0], ["Al", "4h", 0, 0.1919, 0.5], ["Al", "4j", 0.5, 0, 0.1521], ["Al", "8l", 0, 0.2764, 0.1613]], "relaxed_in": "r²SCAN", "before_relaxation": {"source": "a calculated one from the Alexandria database", "space_group": "Immm", "cell": {"a": 4.019, "b": 7.276, "c": 11.617}, "sites": [["Ir", "4i", 0, 0, 0.3096], ["Pd", "2a", 0, 0, 0], ["Al", "4h", 0, 0.19, 0.5], ["Al", "4j", 0.5, 0, 0.1517], ["Al", "8l", 0, 0.2761, 0.1611]]}}, "values": {"formation_energy_eV_per_atom": -0.617, "energy_above_hull_meV_per_atom": 107, "cohesive_energy_eV_per_atom": 4.9, "band_gap_eV": 0.0, "states_at_fermi_level_per_eV_per_atom": 0.23, "unenhanced_sommerfeld_coefficient_mJ_per_K2_per_mol_of_atoms": 0.55, "density_g_per_cm3": 7.07, "volume_Å3_per_atom": 15.08, "magnetic_order": "none", "formation_energy_with_spin_orbit_eV_per_atom": -0.611, "band_gap_with_spin_orbit_eV": 0.0, "states_at_fermi_level_with_spin_orbit_per_eV_per_atom": 0.24, "dimensions_of_bonding": 3, "is_polar": false, "nearest_neighbours_Å": {"Ir–Al": 2.59, "Pd–Al": 2.67}, "neighbours": {"Ir": "10 Al (6 at 2.59, 2 at 2.62 and 2 at 2.72 Å)", "Pd": "12 Al (4 at 2.67, 4 at 2.72 and 4 at 2.98 Å) [cuboctahedron]", "Al1": "2 Ir at 2.59 Å, 7 Al (1 at 2.74, 4 at 2.75 and 2 at 2.82 Å) and 2 Pd at 2.98 Å", "Al2": "2 Pd at 2.67 Å, 8 Al (2 at 2.68 and 6 at 2.82 Å) and 2 Ir at 2.72 Å [cuboctahedron]", "Al3": "3 Ir (2 at 2.59 and 1 at 2.62 Å), 8 Al at 2.68 to 3.19 Å and 1 Pd at 2.72 Å"}, "shortest_distances_of_other_pairs_Å": {"Ir–Pd": 3.59}, "lowest_mixture_of_other_formulas": [{"formula": "IrAl3", "space_group": "P6_3/mmc", "share_of_atoms": 0.606, "formation_energy_eV_per_atom": -0.742, "structure_is_from": "the Materials Project"}, {"formula": "Pd2Al3", "space_group": "P-3m1", "share_of_atoms": 0.227, "formation_energy_eV_per_atom": -0.804, "structure_is_from": "the Materials Project"}, {"formula": "Ir2Al9", "space_group": "P2_1/c", "share_of_atoms": 0.167, "formation_energy_eV_per_atom": -0.549, "structure_is_from": "the Materials Project"}], "energy_above_that_mixture_meV_per_atom": 107}, "notes_on_the_results": {"notes": ["DFT reaches this structure both by itself and after a learned potential has taken the relaxation's first steps. No distortion of lower symmetry was looked for, except any that an order of spins or orbitals brings, so the crystal may be unstable against one.", "No lower state came from starting with parallel or opposed spins."]}, "run_times": {"relaxation_and_ground_state": ["The learned potential PET-MAD, first guess at the structure, which DFT may not use (11 atoms): 10 s on 4 vCPUs (AMD EPYC).", "r²SCAN single point, 8 runs (11 atoms): from 8 s (288 k-points, light settings) to 29 s (189 k-points, spin-polarised, light settings) on 4 vCPUs (Intel Xeon), summing to 2.0 min.", "r²SCAN single point, 4 runs (22 atoms, 144 k-points, spin-polarised, light settings): 13 to 23 s each on 16 vCPUs (Intel Xeon), summing to 76 s.", "r²SCAN relaxation, 2 runs (11 atoms, 288 k-points): 5 s (2 steps) and 17 s (10 steps) on 16 vCPUs.", "r²SCAN relaxation (11 atoms, 96 k-points, 5 steps): 14 s on 4 vCPUs (Intel Xeon).", "r²SCAN single point with band energies (11 atoms, 300 k-points, bands at 233 k-points): 10 s on 16 vCPUs (Intel Xeon).", "r²SCAN single point with density of states (11 atoms, 128 k-points, 1,024-point k-mesh for the density of states): 7 s on 16 vCPUs (Intel Xeon).", "r²SCAN+SOC single point with density of states (11 atoms, 128 k-points, 1,024-point k-mesh for the density of states): 17 s on 16 vCPUs (Intel Xeon).", "Together these used 45 vCPU-minutes."]}}